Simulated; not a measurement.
{"formula": "Ti3V2Si3", "space_group": "P6_3/mcm", "property": "magnetic ground state among collinear orders", "method": {"name": "r²SCAN", "program": "dft", "known_error": "On metals of V to Ni other than oxides and halides in our tests, it told rightly whether a magnet has a net moment or is an antiferromagnet in 82 of 96, made strong magnets' net moments 14% too large on average, and gave moments to 13 of 22 that have no magnetic order. Its competing phases and elements may have used any of our builds. Put on one zero, their energies agreed within 0.13 meV per atom in nine of ten, but about one magnetic run in fifty ended in another state."}, "notes": ["The moments are spins alone, and a site's is that within a sphere whose radius is about 0.4 of its atom's shortest bond.", "Plain r²SCAN's moments in the antiferromagnetic metals that we tested were about right where the measured ones are large, but 1 to 2 μB too high where those are about 2 μB or less. Plain r²SCAN also gives moments, small or large, to many metals that have no magnetic order."], "caution": "Some of these results are doubtful; see the notes after them.", "structure": {"cell": {"a": 7.318, "c": 4.929}, "sites": [["Ti", "6g", 0.2461, 0, 0.25], ["V", "4d", "1/3", "2/3", 0], ["Si", "6g", 0.6016, 0, 0.25]], "relaxed_in": "r²SCAN", "starting_structure": "a calculated one from the Materials Project"}, "values": {"magnetic_order": "antiferromagnetic", "kind_of_order_is_decided_in_this_method": true, "net_moment_μB_per_formula_unit": 0.0, "site_moments_μB": {"V": [0.73, -0.73]}, "list_of_orders": [{"order": "the ground state's order (spins opposed in all of the V–V pairs at 2.46 Å and none at 4.22 Å)", "energy_meV_per_magnetic_atom": -13.2}, {"order": "no moments", "energy_meV_per_magnetic_atom": 0}]}, "ground_state": {"method": "r²SCAN", "program": "dft", "energy_above_hull_meV_per_atom": 0}, "notes_on_the_results": {"notes": ["By their coarse meshes of k-points, the list's energies can be several meV off.", "Spins are opposed in all of the V–V pairs at 2.46 Å. The spins form alternating (001) layers, 2.5 Å apart. Only some starts reach its moments, and DFT often gives such a metal moments that the real one lacks, so this one's may not be real.", "This is the lowest state found from 16 collinear starts. The list's distances and energies, per V, are from rougher runs with fewer k-points, on the structure relaxed from parallel spins. With the two compared states relaxed and with the full k-points, this state lies 16.5 meV per V below the state without moments."]}}